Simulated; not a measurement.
{"formula": "CsMn3O6", "space_group": "C2", "property": "magnetic ordering temperature, exchange couplings and magnons", "method": {"name": "r²SCAN+U (U = 1.7 eV on Mn) fit to collinear orders' energies, with a classical Monte Carlo", "program": "The DFT code and UppASD 6.0.2", "known_error": "On oxides and fluorides with a U it was mostly too low, and came within a quarter of the measured ordering temperature for 7 of 9 in our first test but only 1 of 11 in a second, where it gave 0.1 to 2 times the measured one, and it was far too high for a ferromagnetic iodide."}, "notes": ["The couplings are from the energies of collinear orders, with the relaxed crystal held. 15 runs were made, in cells of up to 20 atoms. The k-meshes have 32 to 63 points.", "The Curie–Weiss temperature is much rougher than an ordering temperature, and can have the wrong sign where couplings compete.", "A coupling's neighbours are the number of such pairs that an atom of its first site has, on average.", "With a U the couplings and magnons may still be too strong. Classical spins order too low, which can hide that in the temperature.", "An element's sites are numbered as they come in the structure.", "The remaining notes are on the crystal's structure and ground state.", "In our tests on oxides, the gap in r²SCAN with a U missed measured ones by 0.5 eV on average, and was about as often too wide as too narrow.", "r²SCAN+U can choose the wrong magnetic order, or give one to a crystal that really has none."], "caution": "Some of these results are doubtful; see the notes after them.", "structure": {"cell": {"a": 5.131, "b": 8.567, "c": 7.266, "beta": 102.57}, "sites": [["Cs", "2a", 0, 0, 0], ["Mn", "2b", 0, 0.1693, 0.5], ["Mn", "2b", 0, 0.5039, 0.5], ["Mn", "2b", 0, 0.8331, 0.5], ["O", "4c", 0.1765, 0.6686, 0.6478], ["O", "4c", 0.2141, 0.3374, 0.6342], ["O", "4c", 0.2135, 1, 0.6337]], "relaxed_in": "r²SCAN+U (U = 1.7 eV on Mn)", "starting_structure": "a guess, made by putting other elements into another crystal's structure, and relaxing or resizing it with learned potentials"}, "values": {"neel_temperature_K": 45, "mean_field_temperature_K": 124, "curie_weiss_temperature_K": 42, "model_keeps_the_order": true, "magnon_bandwidth_meV": 29, "fastest_magnon_speed_km_per_s": 2.6, "mean_spins_with_what_they_induce_μB": {"Mn1": 4.0, "Mn2": 3.0, "Mn3": 3.0}, "chief_couplings": [{"pair": "Mn2–Mn3", "distance_Å": 2.82, "neighbours": 1, "spins": "parallel", "J_meV": 1.5}, {"pair": "Mn2–Mn3", "distance_Å": 2.95, "neighbours": 2, "spins": "opposed", "J_meV": 4.5}, {"pair": "Mn1–Mn2", "distance_Å": 2.87, "neighbours": 1, "spins": "opposed", "J_meV": -12.5}, {"pair": "Mn1–Mn2", "distance_Å": 2.93, "neighbours": 2, "spins": "parallel", "J_meV": 7.3}, {"pair": "Mn1–Mn3", "distance_Å": 2.88, "neighbours": 1, "spins": "opposed", "J_meV": -11.4}, {"pair": "Mn1–Mn3", "distance_Å": 2.92, "neighbours": 2, "spins": "parallel", "J_meV": 7.2}, {"pair": "Mn1–Mn1", "distance_Å": 4.99, "neighbours": 4, "spins": "opposed", "J_meV": 0.8}]}, "ground_state": {"method": "r²SCAN+U", "program": "dft", "energy_above_hull_meV_per_atom": 0, "magnetic_order": "antiferromagnetic"}, "notes_on_the_results": {"notes": ["They are fitted to E = −Σ J e·e over pairs of unit vectors, so a positive J favours parallel spins. There are 8 couplings, out to 7.3 Å, which take in those of longer bonds. Of the couplings, 1 is too small to tell from none, and taken as none. The fit has no separate term for 13 bonds within that reach, the shortest at 4.99 Å, so their couplings are either missing or taken in by others. The fit misses the energies by 0.02 meV per spin, where those energies span 35 meV per spin.", "All of one atom's couplings add up to: Mn1 +49.6, Mn2 +19.6, Mn3 +18.2 meV. In such a sum each counts as positive where it favours this order. In the model, parallel spins lie 8.8 meV per spin above this order, with the structure held.", "In the model this order is stable against every small turn, so no spiral, canting or other order lies lower.", "In one direction its order has next to no stiffness, since its layers or chains are hardly coupled or since couplings cancel, and a lone layer or chain of such spins never quite orders. So the Monte Carlo's figure is only an estimate: the temperature at which the order spreads across the finite sample that was simulated, or across one of its layers. Whether and where the real crystal orders would depend on its anisotropy and on quantum fluctuations, which are left out.", "The magnons are from linear spin-wave theory without anisotropy. The long waves' speed in the slowest direction couldn't be settled.", "With the same couplings, quantum spins that all had one S would have mean-field and Curie–Weiss temperatures (S + 1)/S times as large as these classical ones. But the model's moments differ in size, and if the real spins do too, no such factor holds."]}, "run_times": {"this_property": ["r²SCAN+U single point, 15 runs (spin-polarised): from 10 s (10 atoms, 63 k-points) to 31 s (20 atoms, 36 k-points) on 4 vCPUs (AMD EPYC), summing to 4.0 min.", "UppASD, classical Heisenberg Monte Carlo temperature scan with the model's ground state and spin waves (6 spins and 22 couplings per cell, supercells of some thousands of spins): 30 s on 16 vCPUs (Intel Xeon).", "Together these used 24 vCPU-minutes."]}}